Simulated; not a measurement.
{"formula": "SrEuMnSe3", "space_group": "Cmcm", "property": "Bader charges", "method": {"name": "r²SCAN+rVV10, with Bader's analysis of the density", "program": "our DFT code", "known_error": "In our tests on over 100 crystals, our DFT code's and VASP's mean charges of an element differed by 0.01 e in the median, and by about 0.3 e at most, in perchlorates, where our DFT code's match a calculation with all the electrons."}, "notes": ["A Bader charge is not an oxidation state: in a salt it's usually smaller, and in an alloy it also counts how the atoms share the space.", "Our own script averages the atoms' charges, and gives any maximum of the density on a bond between two like atoms of a non-metal or metalloid to those atoms.", "The remaining notes are on the crystal's structure and ground state.", "r²SCAN can make the volume of a compound of divalent Eu 5% too small.", "r²SCAN puts europium's filled 4f states too high, so the real gap may be much wider than r²SCAN's.", "r²SCAN+rVV10 can choose the wrong magnetic order, or give one to a crystal that really has none."], "values": {"mean_charges_e": {"Sr": 1.53, "Eu": 1.45, "Mn": 0.95, "Se": -1.31}, "mean_basin_volumes_Å3": {"Sr": 20.2, "Eu": 19.9, "Mn": 14.5, "Se": 36.1}}, "structure": {"cell": {"a": 4.205, "b": 13.639, "c": 11.358}, "sites": [["Sr", "4c", 0, 0.2469, 0.25], ["Eu", "4a", 0, 0, 0], ["Mn", "4c", 0, 0.5281, 0.25], ["Se", "4c", 0, 0.9205, 0.25], ["Se", "8f", 0, 0.3566, 0.5804]], "relaxed_in": "r²SCAN+rVV10", "starting_structure": "a calculated one from the Open Quantum Materials Database"}, "ground_state": {"method": "r²SCAN+rVV10", "program": "our DFT code", "energy_above_hull_meV_per_atom": 67, "magnetic_order": "antiferromagnetic"}, "run_times": {"this_property": ["Our DFT code, r²SCAN+rVV10 single point with Bader charges (24 atoms, 144 k-points, spin-polarised): 7.5 min on 32 vCPUs (Intel Xeon)."]}}